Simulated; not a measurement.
{"formula": "MoPt", "space_group": "Pmma", "property": "relaxed structure and ground state", "method": {"name": "r²SCAN+D3", "program": "dft", "in_general": "The crystal is relaxed with density functional theory in a plane-wave PAW code, using r²SCAN+D3, with spin. That is r²SCAN, a meta-GGA functional, with the D3(BJ) correction for dispersion forces. DFT starts from a learned potential's guess (PET-MAD or PET-OMat) where that lies near the starting structure, and from the starting structure too where the guess goes far. A few collinear magnetic orders are tried wherever a moment survives, and the relaxation keeps the starting symmetry unless such an order lowers it. All this is at 0 K, for perfectly ordered crystals, without zero-point energy, spin–orbit coupling or a Hubbard U. D3 adds an attraction between pairs of atoms, whose strength goes by their elements and their numbers of neighbours. It is used with Becke–Johnson damping and without its three-body term. D4 has one, but its pair terms differ too, since they depend on charges and have other fitted numbers. In the binding between layers, chains or molecules, that difference outweighed the triples in about half of 38 crystals that we compared. For some elements the pairs' strength can change abruptly with the number of neighbours, which put steps of up to 75 meV per atom in the energies of their measured crystals as we scaled the cells. Such steps turned up with Cr, Mn, Fe, Co, Ni, Ge, Mo, Tc, Ru, Pd, In, Sn, W, Re, Tl and Pb, though seldom with some of them."}, "notes": ["The dispersion term of r²SCAN+D3 can change abruptly with an atom's number of neighbours. As we scaled measured crystals' cells, this put steps of up to 13 meV per atom in the energies of some with Mo. We didn't check this crystal or its elements' references for such a step. One could make its cell and energy wrong."], "structure": {"cell": {"a": 4.458, "b": 2.717, "c": 4.929}, "sites": [["Mo", "2e", 0.25, 0, 0.1623], ["Pt", "2f", 0.25, 0.5, 0.6631]], "relaxed_in": "r²SCAN+D3", "starting_structure": "a calculated one from the Materials Project", "before_relaxation": {"space_group": "Pmma", "cell": {"a": 4.477, "b": 2.734, "c": 4.958}, "sites": [["Mo", "2e", 0.25, 0, 0.1618], ["Pt", "2f", 0.25, 0.5, 0.6627]]}}, "values": {"volume_Å3_per_atom": 14.93, "density_g_per_cm3": 16.18, "formation_energy_eV_per_atom": -0.357, "band_gap_eV": 0.0, "magnetic_order": "none"}, "notes_on_the_results": {"notes": ["Relaxed MoPt: space group Pmma, 4 atoms in the primitive cell, 14.93 Å³ per atom, 16.18 g/cm³", "Neighbours: Mo has 4 Mo (2 at 2.72 and 2 at 2.74 Å) and 8 Pt (4 at 2.75, 2 at 2.81 and 2 at 2.82 Å) [anticuboctahedron]. Pt has 4 Pt (2 at 2.72 and 2 at 2.75 Å) and 8 Mo (4 at 2.75, 2 at 2.81 and 2 at 2.82 Å) [anticuboctahedron].", "Formation energy: −0.357 eV per atom, from bcc Mo (space group Im-3m) and fcc Pt (space group Fm-3m).", "Magnetism: no moments. No lower state came from starting with parallel or opposed spins.", "Band gap (r²SCAN+D3): none, so it is a metal. The density of states at the Fermi level, averaged over about 0.1 eV, is 0.68 per eV per atom."]}, "run_times": {"this_calculation": ["r²SCAN+D3 single point, 12 runs: from 4 s (4 atoms, 144 k-points, spin-polarised) to 15 s (8 atoms, 256 k-points, spin-polarised, light settings) on 4 vCPUs (AMD EPYC), summing to 1.7 min.", "r²SCAN+D3 relaxation (4 atoms, 600 k-points, 6 steps): 7 s on 4 vCPUs (AMD EPYC).", "r²SCAN+D3 relaxation (4 atoms, 3,520 k-points, 5 steps): 10 s on 16 vCPUs (AMD EPYC).", "r²SCAN+D3 single point with band energies (4 atoms, 672 k-points, bands at 570 k-points): 10 s on 4 vCPUs (AMD EPYC).", "s-dftd3, D3 dispersion energies at several volumes (4 atoms): 2 s on 4 vCPUs (AMD EPYC).", "Together these used 11 vCPU-minutes."]}}